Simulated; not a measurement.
{"material": "amorphous Ti₃₈Nb₂₂Pb₂₂La₁₈ oxide", "family": "optical oxide films and glasses", "design": {"base": "Ti", "second": "Nb", "second_percent": 22, "third": "Pb", "third_percent": 22, "fourth": "La", "fourth_percent": 18}, "nominal_atomic_percent": {"La": 6.43, "Nb": 7.86, "O": 64.29, "Pb": 7.86, "Ti": 13.57}, "method": "One cell of this glass, which learned potentials quenched from the melt and DFT then relaxed. One cell's values scatter about the glass's. Springs kept the hot anions from pairing. So fast a quench leaves more disorder than a real glass has, and the composition may really crystallise or unmix. VASP then calculated the cells in r²SCAN+rVV10 at one k-point, without spin. A cell counts as relaxed if no force is over 0.15 eV/Å. A learned potential proposes how the ions follow a strain or a field, and directions in which it slides are pinned. That can leave one cell's modulus a fifth too high. The moduli are Voigt's averages, an upper bound. Neighbours are counted within 1.32 times the cation's usual distance to its three nearest anions, and their means are over the cations. The mean bond length averages each kind of bond's median. The formation energy is from the elements' crystals and molecules, whose runs had their own cutoff and k-meshes, with no correction. The electrons' responses are plain r²SCAN's. The spectrum is of independent electrons on a finer mesh, with the empty bands raised by HSE06's shift. Tauc's line is fitted where α is 30,000 to 200,000 per cm, and no gap is given where it ends well below the cells' lowest transitions. The index is at 633 nm, from ε∞ in a finite field, with that spectrum's dispersion.", "check_against_measurements": {"summary": "Against measurements on dense films and bulk glasses of oxides and oxynitrides, this method's mean error, and its root-mean-square error in a change, were: density 1% low and 5% (45 cases); Young's modulus 18% low and 21% (29 cases); index 1% high and 3% (34 cases); dielectric constant κ 3% low and 37% (76 cases); Tauc gap 13% low and 23% (31 cases, and 1 with no value). Over amorphous materials of all sorts, they were 1% high and 2% for 50 bond lengths, and 1% high and 13% for 53 coordination numbers. No formation energy or thermal conductivity was compared.", "properties": {"density": {"bar": "met", "least_change_taken_as_resolved": "12%"}, "Young's modulus": {"bar": "missed, with an error in a change of 21% (23% among films), against a bar of 11% and 64% for predicting no change", "least_change_taken_as_resolved": "26%"}, "refractive index": {"bar": "missed, with an error in a change of 4.1% among films, against a bar of 3.5% and 19% for predicting no change", "least_change_taken_as_resolved": "7%"}, "dielectric constant κ": {"bar": "missed, with an error in a change of 37% (45% among films), against a bar of 15% and 90% for predicting no change", "least_change_taken_as_resolved": "57%"}, "Tauc gap": {"bar": "missed, with an error in a change of 23%, against a bar of 9% and 39% for predicting no change", "least_change_taken_as_resolved": "26%"}, "mean bond length": {"bar": "missed, with an error in a change of 2.7% among films, against a bar of 2% and 22% for predicting no change", "least_change_taken_as_resolved": "4%"}, "mean coordination number": {"bar": "missed, with an error in a change of 13% (15% among films), against a bar of 10% and 69% for predicting no change", "least_change_taken_as_resolved": "17%"}}}, "atoms_in_the_cell": {"La": 7, "Nb": 7, "O": 64, "Pb": 8, "Ti": 14}, "density_g_per_cm3": 5.54, "youngs_modulus_gpa": 61.024, "mean_coordination": 5.778, "mean_bond_length_angstrom": 2.187, "formation_energy_ev_per_atom": -3.007, "bulk_modulus_gpa": 67.969, "shear_modulus_gpa": 22.595, "failures": [], "structure_from_the_learned_potential": {"cubic_cell_side_angstrom": 11.423, "positions_angstrom": {"La": [[10.25, 9.204, 6.82], [2.743, 3.018, 2.829], [9.135, 4.469, 6.699], [11.212, 5.188, 1.542], [3.983, 2.903, 7.701], [7.229, 2.759, 9.812], [1.417, 6.6, 4.868]], "Nb": [[0.155, 0.598, 2.466], [4.59, 8.36, 6.572], [5.237, 5.603, 4.831], [10.192, 8.396, 3.011], [4.971, 10.956, 8.849], [6.376, 2.485, 5.342], [1.837, 10.787, 8.176]], "O": [[10.855, 4.198, 8.521], [0.547, 7.218, 2.618], [0.846, 9.079, 8.505], [10.087, 2.488, 5.453], [3.357, 10.159, 9.484], [0.664, 2.322, 7.319], [8.099, 9.128, 5.687], [5.435, 9.837, 7.354], [0.262, 2.683, 10.567], [8.289, 4.818, 8.875], [2.036, 0.531, 2.27], [9.443, 9.832, 8.995], [6.115, 10.004, 10.026], [5.419, 4.12, 6.105], [4.92, 9.506, 2.097], [0.025, 2.481, 2.491], [10.331, 0.318, 1.054], [4.815, 9.286, 4.878], [7.324, 0.102, 8.218], [2.521, 9.024, 3.759], [3.792, 6.836, 5.225], [7.332, 5.353, 4.961], [6.895, 2.965, 3.579], [2.54, 4.232, 6.291], [6.128, 7.081, 6.432], [11.018, 8.317, 4.742], [4.062, 7.206, 8.114], [1.033, 11.021, 6.446], [9.245, 4.744, 0.027], [1.201, 2.139, 4.745], [9.87, 4.488, 3.464], [6.628, 3.079, 0.6], [9.554, 7.131, 9.937], [2.779, 8.985, 6.861], [3.398, 0.366, 7.564], [11.014, 0.152, 4.145], [4.627, 1.661, 2.192], [7.432, 2.712, 6.996], [11.37, 4.774, 5.807], [0.256, 5.472, 10.681], [8.96, 9.86, 2.644], [5.845, 7.049, 3.568], [0.154, 9.729, 2.265], [3.246, 7.284, 2.096], [4.478, 4.573, 3.567], [1.248, 6.386, 7.431], [8.18, 0.553, 10.836], [7.451, 0.83, 5.405], [0.737, 0.434, 9.141], [9.116, 6.869, 6.622], [2.163, 7.25, 10.091], [7.334, 0.526, 1.987], [2.104, 4.051, 0.782], [8.457, 9.545, 0.002], [1.186, 4.679, 3.516], [5.173, 1.311, 9.34], [9.371, 1.927, 8.56], [9.825, 7.326, 1.401], [2.27, 3.996, 8.921], [5.468, 4.116, 9.007], [9.913, 0.106, 6.64], [4.799, 1.645, 5.444], [2.366, 9.344, 0.634], [8.718, 7.312, 3.763]], "Pb": [[3.814, 11.206, 0.875], [7.851, 5.247, 2.787], [8.011, 7.331, 0.174], [6.199, 6.115, 8.791], [7.018, 10.362, 4.078], [3.006, 11.015, 4.981], [3.881, 7.858, 11.341], [10.972, 8.889, 10.531]], "Ti": [[1.154, 4.436, 7.317], [6.353, 2.088, 1.999], [4.4, 8.243, 3.228], [1.422, 4.092, 10.552], [2.209, 7.606, 8.378], [11.42, 1.205, 5.765], [7.967, 10.545, 9.774], [8.663, 11.048, 1.107], [8.402, 0.986, 7.062], [1.695, 8.648, 2.192], [11.125, 2.189, 8.894], [7.867, 7.33, 5.464], [9.855, 5.312, 9.895], [11.228, 3.588, 4.276]]}}, "structure_relaxed_by_dft": {"cubic_cell_side_angstrom": 11.424, "positions_angstrom": {"La": [[10.23, 9.189, 6.816], [2.772, 2.998, 2.907], [9.151, 4.488, 6.719], [11.241, 5.166, 1.546], [4.006, 2.906, 7.713], [7.241, 2.747, 9.819], [1.415, 6.595, 4.866]], "Nb": [[0.148, 0.631, 2.524], [4.594, 8.377, 6.588], [5.232, 5.616, 4.876], [10.202, 8.385, 3.01], [4.971, 10.968, 8.861], [6.366, 2.544, 5.324], [1.847, 10.778, 8.134]], "O": [[10.875, 4.198, 8.514], [0.563, 7.214, 2.616], [0.825, 9.075, 8.464], [10.062, 2.5, 5.422], [3.34, 10.159, 9.468], [0.628, 2.34, 7.249], [8.092, 9.144, 5.692], [5.433, 9.867, 7.34], [0.259, 2.638, 10.535], [8.313, 4.812, 8.908], [2.039, 0.535, 2.326], [9.406, 9.808, 8.98], [6.11, 9.997, 10.016], [5.445, 4.16, 6.166], [4.941, 9.537, 2.105], [11.356, 2.512, 2.476], [10.391, 0.282, 1.077], [4.834, 9.257, 4.874], [7.29, 0.157, 8.252], [2.548, 9.007, 3.767], [3.778, 6.816, 5.296], [7.336, 5.358, 4.989], [6.972, 2.974, 3.569], [2.551, 4.175, 6.254], [6.13, 7.095, 6.449], [11.007, 8.263, 4.763], [4.053, 7.24, 8.144], [1.022, 11.029, 6.402], [9.282, 4.751, 0.055], [1.162, 2.024, 4.651], [9.874, 4.549, 3.477], [6.686, 3.083, 0.614], [9.616, 7.114, 9.953], [2.772, 9.009, 6.853], [3.407, 0.367, 7.536], [10.863, 0.133, 4.143], [4.67, 1.672, 2.221], [7.432, 2.74, 6.986], [11.372, 4.76, 5.806], [0.299, 5.412, 10.697], [8.967, 9.839, 2.621], [5.822, 7.033, 3.582], [0.17, 9.728, 2.349], [3.256, 7.298, 2.071], [4.509, 4.526, 3.626], [1.277, 6.365, 7.4], [8.221, 0.555, 10.837], [7.386, 0.855, 5.428], [0.717, 0.428, 9.07], [9.113, 6.892, 6.634], [2.095, 7.288, 10.078], [7.365, 0.518, 1.992], [2.098, 3.959, 0.8], [8.456, 9.552, 0.002], [1.189, 4.644, 3.538], [5.156, 1.323, 9.359], [9.356, 1.956, 8.538], [9.842, 7.322, 1.413], [2.262, 3.955, 8.9], [5.475, 4.118, 9.042], [9.878, 0.113, 6.635], [4.764, 1.733, 5.4], [2.354, 9.385, 0.641], [8.69, 7.328, 3.764]], "Pb": [[3.805, 11.237, 0.89], [7.832, 5.279, 2.78], [8.023, 7.335, 0.156], [6.222, 6.112, 8.807], [7.006, 10.38, 4.066], [3.042, 11.048, 4.971], [3.867, 7.899, 11.278], [11.011, 8.912, 10.519]], "Ti": [[1.159, 4.398, 7.284], [6.398, 2.089, 2.009], [4.403, 8.256, 3.204], [1.442, 4.019, 10.561], [2.197, 7.608, 8.355], [11.365, 1.162, 5.734], [7.96, 10.547, 9.778], [8.698, 11.047, 1.103], [8.363, 1.0, 7.058], [1.708, 8.653, 2.194], [11.118, 2.178, 8.851], [7.865, 7.344, 5.47], [9.891, 5.291, 9.916], [11.182, 3.576, 4.251]]}}, "run_times": ["melt and quench on the learned potential PET-MAD-S 1.6 (with VASP's single points, to correct its pressure), 6 runs (96 to 101 atoms): 8,736 to 11,378 s each on 4 vCPUs (AMD EPYC).", "r²SCAN+rVV10 relaxation in VASP, 6 runs (96 to 101 atoms): 814 to 2,013 s each on 16 vCPUs (AMD EPYC).", "r²SCAN response to a field in VASP, 4 runs (96 to 101 atoms): 3,837 to 5,270 s each on 16 vCPUs (AMD EPYC).", "r²SCAN response to a field in VASP (again, by damped steps, as the Born charges had missed their sum rule), 3 runs (96 to 101 atoms): 2,814 to 6,388 s each on 16 vCPUs (AMD EPYC).", "r²SCAN+rVV10 force constants in VASP, 4 runs (96 to 101 atoms): 652 to 1,597 s each on 16 vCPUs (AMD EPYC, Intel Xeon).", "r²SCAN+rVV10 elastic constants in VASP, 6 runs (96 to 101 atoms): 1,221 to 3,223 s each on 16 vCPUs (AMD EPYC).", "HSE06 levels in VASP, 4 runs (96 to 101 atoms): 249 to 753 s each on 16 vCPUs (AMD EPYC).", "r²SCAN optical spectrum in VASP, 4 runs (96 to 101 atoms): 990 to 1,821 s each on 16 vCPUs (AMD EPYC)."]}